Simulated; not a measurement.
{"film": "amorphous In–Ga–Zn oxide (In:Ga:Zn = 5:1:6)", "defect": "one added H", "series": "Added H atoms in amorphous In–Ga–Zn oxide (In:Ga:Zn = 5:1:6), from site to site", "method": "Plane-wave PAW DFT in our DFT code, at the one k-point (¼, ¼, ¼) and at the film's own fixed lattice. r²SCAN found the structures, with the middle of a smooth cutoff at 330 eV in the searches and then at 540 eV. HSE06, DD-PBE0 and HISS are single points at those structures, at 510 eV. DD-PBE0 has 1/ε∞ = 0.256 of exact exchange, by the film's calculated ε∞, and HISS is a double range-separated hybrid. An even number of electrons was relaxed without spin, and then tested for a lower magnetic state in r²SCAN, but in the hybrids only at saddles with a narrow gap. \"HSE06, relaxed\" is no single point, but has each structure converged again in HSE06. At each charge DFT relaxed starting structures about the site, and for a full shell that stayed there a learned potential proposed more. The lowest form at the site was taken, which needn't be the lowest in the cell. Where hops were searched, it then settled, step by step, into any lower minimum that it reaches with its electrons kept, either over less than 0.2 eV or, if that minimum is no hop away, by a way no higher than its lowest hop. Values are for the settled form unless they say otherwise. H was searched throughout one sphere, of radius 3.5 Å about an O, so its forms lie at different places. At +1 it's a hydroxyl. At −1 it was searched as H⁻ on metal, and separately as a hydroxyl beside two electrons that metals trap within 4.2 Å of the H, and a level takes the lower of those in each method unless it says otherwise. That second search mostly began by drawing two metals together as the O between them made way. It had no learned potential, hops or settling, so how fast its form arises is unknown, and charge 0 wasn't started from it. A hop moves an O or H by over 1.5 Å to another site, or changes what an H is bonded to. It keeps any trapped electrons at every minimum and saddle on its way, and in r²SCAN has a barrier back of at least 0.15 eV. Its barrier is r²SCAN's highest saddle over the start, with no zero-point energy or correction for images. Where it has several, those within 0.1 eV of that one were tested too, and some lower ones, as where its prefactor is large. Its rate adds the waiting time over any of them that lengthens the wait by a quarter or more in some method. An untested one may still be the slowest. A rate is along that one way, and counts no time in any minimum but the start. A hop's end may fall further. A single hop may be undone, so these aren't the activation energies of diffusion. Climbing-image nudged elastic bands (NEBs) ran towards the likeliest neighbouring minima. A saddle was sought at each hump, and any that converged was relaxed down both sides, until saddles, or NEBs with no hump, joined the two ends, or a few rounds had run. The lowest hops found are given, with each sort of end in turn. Rates are from harmonic transition-state theory with quantum modes and no thermal expansion, times Skodje and Truhlar's tunnelling factor for a parabolic barrier. A prefactor is one saddle's rate divided by exp(−barrier/kT), so it includes the zero-point energy, which the barrier leaves out. Every method's rate has r²SCAN's prefactor, in which any other mode within 15 cm⁻¹ of zero counts as 15. The modes are the whole cell's, at the lower cutoff. Structures and charges are r²SCAN's. In, Ga and Zn count as bonded to O within 2.65, 2.35 and 2.5 Å, and to H within 2.45, 2.2 and 2.25. A bond to O is broken or made if it passes that by 0.15 Å on both sides. Coordinates are in Å from the O, the vacant site, the H or the middle of two H.", "film's_making": "The film is modelled by 7 cubic, periodic and stoichiometric cells of 162 atoms, with no surface and no hydrogen of their own. A learned potential cooled each from a melt, at 10 K/ps from 1,900 to 700 K, at no pressure. 1 more of this film's cells was dropped for beginning to crystallise. r²SCAN relaxed the cells to zero pressure, though a cube keeps a shear stress of about 1 GPa, and aged them: it put a vacancy (neutral, and +2) or a proton at each O, or a hydride beside each metal atom, relaxed, undid that and relaxed again, and kept any form that was over 0.04 eV lower with no O–O or metal–metal bond. A wider search can still find lower ones. A sputtered or ALD film isn't made so, and its structure may differ.", "known_errors": "At 34 sites r²SCAN's search was repeated with twice the effort and another seed. Of their 50 lowest barriers, 37 stayed within 0.05 eV. The rest moved by a median of 24%, and three several-fold, mostly as the defect began in another form. At the full cutoff and with opposite finite differences, 12 hops' r²SCAN prefactors moved by 0.08 of a decade (root mean square; 20%), but the harmonic approximation itself wasn't tested. Converged again in cells eight times as large, in r²SCAN at the lower cutoff, 61 barriers moved by 0.10 eV (root mean square; 12% of their mean), and most where the defect rearranges the film widely. Nine more had saddles whose filled level lay over r²SCAN's conduction edge or within 0.3 eV of it, and at least four of those ionised. Even with their electrons kept at the defect, the nine fell by 25% on average (17% in HSE06 at those structures), and two by over 75%. At the same structures, 31 r²SCAN barriers differed in VASP by 0.05 eV (root mean square; 6%). Against the RPA at the same structures, 36 barriers of defects with H were on average 12% lower in r²SCAN, and 7 to 8% in HSE06 and DD-PBE0, while HISS's scattered by 12%. For 24 of bare vacancies, the root mean square difference was 5% in HSE06 and DD-PBE0, 10% in r²SCAN and 14% in HISS. ", "lab_check": "We found no measurement of single hops in a film, or of H⁻'s, so only H⁺'s long-range diffusion was tested. For H⁺ in crystalline In₂O₃, HSE06's diffusivity at 450 °C was 6 times the measured one, within our bar of 30 times, but its activation energy was 44% (0.21 eV) too high, which misses our bar of 25%. In amorphous InGaZnO₄, HSE06's diffusivity (a geometric mean of eight cells) was off from four measured ones by a factor of 12 (from the logarithms' root mean square), within the bar of 30, being about 12 times too low at 100 °C and 19 times too high at 400. Its activation energy was 54% (0.44 eV) over the slope through those four, which misses the bar of 25%, and the other methods' were 46 to 68% over. The search was widened after the first comparison, in which HSE06 had a factor of 14 and 61%. The four are from one study, by way of a later paper's figure, of films rich in H whose ratio we took to be 1:1:1, and don't lie on one line: deuterium's slope up to 200 °C is 0.89 eV, and H's from 300 °C is 1.29. In crystalline ZnO, where we set no bar as measured slopes disagree, HSE06's diffusivity at 300 °C was about 85 times two measured ones, which traps may lower. Models of films' anneals and transistors' drift that were built on like calculations have missed their tests against measurements.", "cell": {"atoms": "In30 Ga6 Zn36 O90", "side_Å": 12.73, "film's_density_g/cm³": 6.14}, "site": "cell 7, site 101, an O that was chosen at random, apart from its cell's others", "charges": [{"charge": "+1", "start": {"hydrogen_is": "a hydroxyl", "hydrogen": [{"nearest_O_Å": 0.996, "next_O_Å": 1.68, "between_those_O_Å": 2.67, "nearest_O's_metals": "In at 2.24 Å (6 O), In at 2.28 Å (6 O), In at 2.34 Å (6 O)", "Bader_charge_e": 0.6}]}, "search": "18 relaxations at neighbouring places, 30 NEBs and 31 saddles", "hops": [{"hop": "the proton moves to another O", "saddles_on_the_way": 3, "at_the_highest": "a rearrangement on the way", "H_moves_Å": [3.56], "film's_change": {"furthest_move": "In by 1.03 Å", "move_over_0.5_Å": "1 In and 2 O", "bonds_broken": "2 In–O", "bonds_made": "1 In–O and 2 Zn–O"}, "saddle": {"its_unstable_mode_moves_most": "H", "hydrogen": [{"nearest_O_Å": 0.982, "next_O_Å": 1.81, "between_those_O_Å": 2.78, "nearest_O's_metals": "In at 2.10 Å (5 O), In at 2.19 Å (5 O)", "Bader_charge_e": 0.57}], "atoms_within_3.5_Å_of_the_moving_H_xyz": "H 0.00 0.00 0.00; O 0.38 -0.87 0.26; O -0.33 1.75 -0.31; Zn 1.57 1.30 -0.13; Zn -1.95 0.75 -0.91; In -1.35 -1.69 1.12; O -0.98 -0.23 -2.29; In 1.22 -1.68 -1.59; O 2.54 -0.13 -1.16; O -2.79 -0.35 0.57; O 1.50 1.70 1.77; Zn -0.26 2.62 1.57; O -1.87 -2.54 -0.99", "imaginary_wavenumber_cm⁻¹": 59}, "end": {"hydrogen_is": "a hydroxyl", "hydrogen": [{"nearest_O_Å": 1.018, "next_O_Å": 1.57, "between_those_O_Å": 2.59, "nearest_O's_metals": "Zn at 2.11 Å (5 O), In at 2.12 Å (5 O), In at 2.24 Å (5 O)", "Bader_charge_e": 0.61}]}, "end_over_the_start_eV": {"r²SCAN": 0.31, "HSE06": 0.34, "DD-PBE0": 0.34, "HISS": 0.38}, "barrier_eV": {"r²SCAN": 0.7, "HSE06": 0.76, "DD-PBE0": 0.77, "HISS": 0.83}, "barrier's_range_across_methods": {"eV": 0.13, "percent_of_their_mean": 17}, "zero-point_change_eV": -0.02, "rates": {"100 °C": {"prefactor_THz": 3.4, "log10_of_the_rate_per_second": {"r²SCAN": 3.1, "HSE06": 2.2, "DD-PBE0": 2.2, "HISS": 1.3}, "range_in_decades": 1.7, "H's_rate_over_D's": 0.9}, "250 °C": {"prefactor_THz": 3.4, "log10_of_the_rate_per_second": {"r²SCAN": 5.8, "HSE06": 5.2, "DD-PBE0": 5.1, "HISS": 4.5}, "range_in_decades": 1.2, "H's_rate_over_D's": 1.0}, "400 °C": {"prefactor_THz": 3.4, "log10_of_the_rate_per_second": {"r²SCAN": 7.3, "HSE06": 6.8, "DD-PBE0": 6.8, "HISS": 6.3}, "range_in_decades": 1.0, "H's_rate_over_D's": 1.0}}}, {"hop": "the proton moves to another O", "saddles_on_the_way": 3, "H_moves_Å": [2.98], "film's_change": {"furthest_move": "Zn by 1.15 Å", "move_over_0.5_Å": "3 Zn and 2 O", "bonds_broken": "1 In–O and 2 Zn–O", "bonds_made": "1 In–O and 3 Zn–O"}, "saddle": {"its_unstable_mode_moves_most": "H", "hydrogen": [{"nearest_O_Å": 1.013, "next_O_Å": 1.56, "between_those_O_Å": 2.5, "nearest_O's_metals": "In at 2.13 Å (6 O), Zn at 2.16 Å (5 O), In at 2.17 Å (6 O)", "Bader_charge_e": 0.6}], "atoms_within_3.5_Å_of_the_moving_H_xyz": "H 0.00 0.00 0.00; O -0.49 -0.58 0.67; O 0.97 1.17 -0.37; In -0.56 1.34 1.61; Zn 0.88 -0.41 -2.20; In 1.10 -2.05 0.68; O -1.13 -0.65 -2.07; Zn -1.77 -1.75 -0.61; O -1.98 1.80 -0.19; In -1.47 1.42 -2.12; O 1.36 -2.29 -1.40; O 2.87 -0.89 1.04; In 3.12 0.76 -0.38; O 0.73 0.74 3.13; O -0.81 -3.24 0.22", "imaginary_wavenumber_cm⁻¹": 54}, "end": {"hydrogen_is": "a hydroxyl", "hydrogen": [{"nearest_O_Å": 0.975, "next_O_Å": 2.02, "between_those_O_Å": 2.95, "nearest_O's_metals": "In at 2.11 Å (6 O), In at 2.24 Å (6 O), Zn at 2.32 Å (4 O)", "Bader_charge_e": 0.57}]}, "end_over_the_start_eV": {"r²SCAN": 0.51, "HSE06": 0.54, "DD-PBE0": 0.55, "HISS": 0.59}, "barrier_eV": {"r²SCAN": 0.8, "HSE06": 0.79, "DD-PBE0": 0.8, "HISS": 0.81}, "barrier's_range_across_methods": {"eV": 0.02, "percent_of_their_mean": 2}, "zero-point_change_eV": -0.02, "rates": {"100 °C": {"prefactor_THz": 63.0, "log10_of_the_rate_per_second": {"r²SCAN": 2.9, "HSE06": 3.1, "DD-PBE0": 3.0, "HISS": 2.9}, "range_in_decades": 0.2, "H's_rate_over_D's": 1.1}, "250 °C": {"prefactor_THz": 59.0, "log10_of_the_rate_per_second": {"r²SCAN": 6.0, "HSE06": 6.1, "DD-PBE0": 6.1, "HISS": 6.0}, "range_in_decades": 0.1, "H's_rate_over_D's": 1.1}, "400 °C": {"prefactor_THz": 58.0, "log10_of_the_rate_per_second": {"r²SCAN": 7.7, "HSE06": 7.8, "DD-PBE0": 7.8, "HISS": 7.7}, "range_in_decades": 0.1, "H's_rate_over_D's": 1.1}}, "notes": ["At the saddle, relaxing in HSE06 led to another structure, with a move of 0.6 Å, so that has no value."]}, {"hop": "the proton moves to another O", "saddles_on_the_way": 3, "H_moves_Å": [3.65], "film's_change": {"furthest_move": "Zn by 1.07 Å", "move_over_0.5_Å": "2 Zn and 2 O", "bonds_broken": "1 In–O and 3 Zn–O", "bonds_made": "4 Zn–O"}, "saddle": {"its_unstable_mode_moves_most": "Zn", "hydrogen": [{"nearest_O_Å": 1.164, "next_O_Å": 1.26, "between_those_O_Å": 2.41, "nearest_O's_metals": "Zn at 1.96 Å (5 O), Zn at 2.05 Å (4 O), Zn at 2.08 Å (5 O), Zn at 2.28 Å (5 O)", "Bader_charge_e": 0.6}], "atoms_within_3.5_Å_of_the_moving_H_xyz": "H 0.00 0.00 0.00; O -0.25 1.10 -0.29; O 0.47 -1.13 0.29; Zn 1.91 0.45 0.02; Zn -1.88 0.09 -1.02; Zn -0.08 2.02 1.57; O -0.80 -0.80 -2.36; In -1.07 -2.20 1.13; O 1.68 1.13 1.79; In 0.90 -2.04 -1.57; O -2.63 -1.01 0.52; Zn -0.06 2.75 -1.33; O 2.65 -0.84 -1.28; O -1.65 1.44 2.50", "imaginary_wavenumber_cm⁻¹": 561}, "end": {"hydrogen_is": "a hydroxyl", "hydrogen": [{"nearest_O_Å": 0.977, "next_O_Å": 1.82, "between_those_O_Å": 2.71, "nearest_O's_metals": "Zn at 1.93 Å (5 O), Zn at 2.02 Å (4 O), Zn at 2.07 Å (5 O)", "Bader_charge_e": 0.6}]}, "end_over_the_start_eV": {"r²SCAN": 0.5, "HSE06": 0.52, "DD-PBE0": 0.52, "HISS": 0.54}, "barrier_eV": {"r²SCAN": 0.87, "HSE06": 0.92, "DD-PBE0": 0.93, "HISS": 1.03}, "barrier's_range_across_methods": {"eV": 0.16, "percent_of_their_mean": 17}, "zero-point_change_eV": -0.15, "rates": {"100 °C": {"prefactor_THz": 1800.0, "log10_of_the_rate_per_second": {"r²SCAN": 3.5, "HSE06": 2.9, "DD-PBE0": 2.8, "HISS": 1.3}, "range_in_decades": 2.2, "H's_rate_over_D's": 3.4}, "250 °C": {"prefactor_THz": 590.0, "log10_of_the_rate_per_second": {"r²SCAN": 6.4, "HSE06": 5.9, "DD-PBE0": 5.9, "HISS": 4.8}, "range_in_decades": 1.6, "H's_rate_over_D's": 2.4}, "400 °C": {"prefactor_THz": 340.0, "log10_of_the_rate_per_second": {"r²SCAN": 8.0, "HSE06": 7.7, "DD-PBE0": 7.6, "HISS": 6.8}, "range_in_decades": 1.2, "H's_rate_over_D's": 2.0}}}], "notes": ["At the start, relaxing in HSE06 led to another structure, with a move of 0.6 Å, so that has no value."]}, {"charge": "−1", "start": {"hydrogen_is": "H on metal", "hydrogen": [{"nearest_O_Å": 2.351, "its_metals": "Zn at 1.56 Å (3 O), In at 2.03 Å (5 O)", "Bader_charge_e": -0.41}]}, "search": "22 relaxations at neighbouring places, 13 NEBs and 19 saddles", "ionising": "It can give electrons to the conduction band, as it becomes a hydroxyl. In r²SCAN the lowest such way found has its top 1.00 eV over the start. That is only an upper bound, and has no rate, since the band lies well over its true edge at this k-point.", "hops": [{"hop": "H moves among the metals", "saddles_on_the_way": 1, "H_moves_Å": [2.39], "film's_change": {"furthest_move": "O by 1.72 Å", "move_over_0.5_Å": "1 O and 1 Zn", "bonds_broken": "1 Ga–O", "bonds_made": "3 Zn–O"}, "saddle": {"its_unstable_mode_moves_most": "H", "hydrogen": [{"nearest_O_Å": 2.518, "its_metals": "Zn at 1.66 Å (3 O), In at 2.19 Å (5 O)", "Bader_charge_e": -0.43}], "atoms_within_3.5_Å_of_the_moving_H_xyz": "H 0.00 0.00 0.00; Zn -0.45 -1.46 0.64; In 2.09 -0.16 -0.64; Zn -0.98 1.02 -1.89; O 1.35 -2.13 0.04; O 0.91 0.42 -2.34; O -0.43 -0.76 2.46; O -1.34 2.23 -0.35; O -2.18 -0.38 -1.56; Zn 1.22 0.22 2.55; Zn -2.95 0.33 0.11; Zn -1.16 2.24 1.61; O 0.72 2.08 2.16; O 2.27 2.04 -0.51; O 2.82 -0.29 1.51", "imaginary_wavenumber_cm⁻¹": 122}, "end": {"hydrogen_is": "H on metal", "hydrogen": [{"nearest_O_Å": 2.564, "its_metals": "Zn at 1.79 Å (3 O), In at 1.91 Å (5 O)", "Bader_charge_e": -0.47}]}, "end_over_the_start_eV": {"r²SCAN": 0.2, "HSE06": 0.06, "DD-PBE0": 0.06, "HISS": -0.06, "HSE06, relaxed": 0.06}, "barrier_eV": {"r²SCAN": 0.7, "HSE06": 0.65, "DD-PBE0": 0.65, "HISS": 0.62, "HSE06, relaxed": 0.66}, "barrier's_range_across_methods": {"eV": 0.08, "percent_of_their_mean": 12}, "zero-point_change_eV": -0.01, "rates": {"100 °C": {"prefactor_THz": 3.7, "log10_of_the_rate_per_second": {"r²SCAN": 3.2, "HSE06": 3.7, "DD-PBE0": 3.7, "HISS": 4.2, "HSE06, relaxed": 3.7}, "range_in_decades": 1.1, "H's_rate_over_D's": 1.3}, "250 °C": {"prefactor_THz": 3.5, "log10_of_the_rate_per_second": {"r²SCAN": 5.8, "HSE06": 6.2, "DD-PBE0": 6.2, "HISS": 6.6, "HSE06, relaxed": 6.2}, "range_in_decades": 0.8, "H's_rate_over_D's": 1.2}, "400 °C": {"prefactor_THz": 3.3, "log10_of_the_rate_per_second": {"r²SCAN": 7.3, "HSE06": 7.6, "DD-PBE0": 7.6, "HISS": 7.9, "HSE06, relaxed": 7.6}, "range_in_decades": 0.6, "H's_rate_over_D's": 1.1}}}, {"hop": "from H on metal to a hydroxyl", "saddles_on_the_way": 1, "H_moves_Å": [2.92], "film's_change": {"furthest_move": "Ga by 0.35 Å", "bonds_broken": "1 Ga–O", "bonds_made": "1 Zn–O"}, "saddle": {"its_unstable_mode_moves_most": "H", "hydrogen": [{"nearest_O_Å": 1.413, "next_O_Å": 2.66, "between_those_O_Å": 3.77, "nearest_O's_metals": "Zn at 1.97 Å (4 O), In at 2.07 Å (5 O), In at 2.24 Å (5 O)", "its_metals": "Zn at 1.64 Å (3 O), In at 2.02 Å (5 O), Zn at 2.19 Å (4 O)", "Bader_charge_e": -0.04}], "atoms_within_3.5_Å_of_the_moving_H_xyz": "H 0.00 0.00 0.00; O -1.40 0.14 -0.10; Zn 1.60 -0.30 0.15; In -0.33 -0.90 -1.78; Zn -0.82 2.00 -0.35; O 1.76 0.58 1.90; O 1.25 -2.18 1.05; Zn -0.72 -2.50 1.22; O -0.19 0.93 -2.82; O -1.02 -2.74 -0.84; O -0.60 2.52 1.60; O -0.61 -0.94 2.88; In -3.06 -0.58 0.91; In -0.04 1.20 3.13; Zn 1.07 2.26 -2.42", "imaginary_wavenumber_cm⁻¹": 896}, "end": {"hydrogen_is": "a hydroxyl", "hydrogen": [{"nearest_O_Å": 0.98, "next_O_Å": 2.0, "between_those_O_Å": 2.9, "nearest_O's_metals": "Zn at 2.10 Å (5 O), In at 2.12 Å (5 O), In at 2.43 Å (5 O)", "Bader_charge_e": 0.57}], "trapped_electrons": {"of_the_highest_filled_level": "Zn with 3 O has 20% (and gains 0.54 e), In with 5 O has 14% (and gains 0.43 e)", "closest_of_those_metals": "Zn–In at 2.55 Å, against 3.18 in the perfect film"}}, "end_over_the_start_eV": {"r²SCAN": -0.1, "HSE06": -0.16, "DD-PBE0": -0.14, "HISS": 0.0, "HSE06, relaxed": -0.17}, "barrier_eV": {"r²SCAN": 1.04, "HSE06": 1.1, "DD-PBE0": 1.12, "HISS": 1.27, "HSE06, relaxed": 1.1}, "barrier's_range_across_methods": {"eV": 0.23, "percent_of_their_mean": 20}, "zero-point_change_eV": -0.06, "rates": {"100 °C": {"prefactor_THz": 79.0, "log10_of_the_rate_per_second": {"HSE06": -1.0, "DD-PBE0": -1.2, "HISS": -3.2, "HSE06, relaxed": -1.0}, "range_in_decades": 2.2, "H's_rate_over_D's": 2.6}, "250 °C": {"prefactor_THz": 41.0, "log10_of_the_rate_per_second": {"HSE06": 3.0, "DD-PBE0": 2.8, "HISS": 1.4, "HSE06, relaxed": 3.0}, "range_in_decades": 1.6, "H's_rate_over_D's": 1.9}, "400 °C": {"prefactor_THz": 31.0, "log10_of_the_rate_per_second": {"HSE06": 5.2, "DD-PBE0": 5.1, "HISS": 4.0, "HSE06, relaxed": 5.2}, "range_in_decades": 1.2, "H's_rate_over_D's": 1.7}}, "notes": ["At the saddle, in r²SCAN, the highest filled level lies over the conduction edge or within 0.3 eV of it, so in a larger cell the band may take its electrons.", "At the end, in r²SCAN and HSE06, the highest filled level lies over the conduction edge or within 0.3 eV of it, so in a larger cell the band may take its electrons."]}]}], "note_on_the_runs": "A run of rough relaxations has up to four, with the time of all and the steps of the longest.", "run_times": ["rough r²SCAN relaxations of a search, in our DFT code, 11 runs (163 atoms): 152 to 540 s each on 8 vCPUs (AMD EPYC).", "rough r²SCAN bands, with their saddles and descents, in our DFT code, 43 runs (163 atoms): 102 to 2,535 s each on 8 vCPUs (AMD EPYC, Intel Xeon).", "r²SCAN saddle search and single point, in our DFT code, 6 runs (163 atoms): 239 to 434 s each on 8 vCPUs (AMD EPYC).", "single points in HSE06, DD-PBE0, HISS, with the search for lower states, in our DFT code, 10 runs (163 atoms): 37 to 102 s each on one H200.", "HSE06 saddle search and single point, in our DFT code, 5 runs (163 atoms): 32 to 86 s each on one H200.", "r²SCAN relaxation and single point, in our DFT code, 5 runs (163 atoms): 192 to 367 s each on 8 vCPUs (AMD EPYC).", "HSE06 relaxation and single point, in our DFT code, 5 runs (163 atoms): 20 to 29 s each on one H200.", "the whole cell's rough r²SCAN force constants, by finite differences, in our DFT code, 7 runs (163 atoms): 159 to 222 s each on one H200.", "the whole cell's rough r²SCAN force constants, by finite differences, in our DFT code (163 atoms): 193 s on one H100.", "single points in r²SCAN, HSE06, DD-PBE0, HISS, with the search for lower states, in our DFT code, 2 runs (163 atoms): 42 to 48 s each on one H100."]}